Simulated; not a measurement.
{"material": "amorphous Ga₇₃Si₂₇ oxide", "family": "amorphous oxide semiconductors", "design": {"base": "Ga", "second": "Si", "second_percent": 27, "third": null, "third_percent": 0, "fourth": null, "fourth_percent": 0}, "nominal_atomic_percent": {"Ga": 27.7, "O": 62.05, "Si": 10.25}, "method": "One cell of this glass, which learned potentials quenched from the melt and DFT then relaxed. One cell's values scatter about the glass's. Springs kept the hot anions from pairing. So fast a quench leaves more disorder than a real glass has, and the composition may really crystallise or unmix. VASP then calculated the cells in r²SCAN+rVV10 at one k-point, without spin. A cell counts as relaxed if no force is over 0.15 eV/Å. A learned potential proposes how the ions follow a strain or a field, and directions in which it slides are pinned. That can leave one cell's modulus a fifth too high. The moduli are Voigt's averages, an upper bound. Neighbours are counted within 1.32 times the cation's usual distance to its three nearest anions, and their means are over the cations. The mean bond length averages each kind of bond's median. The formation energy is from the elements' crystals and molecules, whose runs had their own cutoff and k-meshes, with no correction. The electrons' responses are plain r²SCAN's. The spectrum is of independent electrons on a finer mesh, with the empty bands raised by HSE06's shift. Tauc's line is fitted where α is 30,000 to 200,000 per cm, and no gap is given where it ends well below the cells' lowest transitions. The index is at 633 nm, from ε∞ in a finite field, with that spectrum's dispersion.", "check_against_measurements": {"summary": "Against measurements on dense films and bulk glasses of oxides and oxynitrides, this method's mean error, and its root-mean-square error in a change, were: density 1% low and 5% (45 cases); Young's modulus 18% low and 21% (29 cases); index 1% high and 3% (34 cases); dielectric constant κ 3% low and 37% (76 cases); Tauc gap 13% low and 23% (31 cases, and 1 with no value). Over amorphous materials of all sorts, they were 1% high and 2% for 50 bond lengths, and 1% high and 13% for 53 coordination numbers. No formation energy or thermal conductivity was compared.", "properties": {"density": {"bar": "met", "least_change_taken_as_resolved": "12%"}, "Young's modulus": {"bar": "missed, with an error in a change of 21% (23% among films), against a bar of 11% and 64% for predicting no change", "least_change_taken_as_resolved": "26%"}, "refractive index": {"bar": "missed, with an error in a change of 4.1% among films, against a bar of 3.5% and 19% for predicting no change", "least_change_taken_as_resolved": "7%"}, "dielectric constant κ": {"bar": "missed, with an error in a change of 37% (45% among films), against a bar of 15% and 90% for predicting no change", "least_change_taken_as_resolved": "57%"}, "mean bond length": {"bar": "missed, with an error in a change of 2.7% among films, against a bar of 2% and 22% for predicting no change", "least_change_taken_as_resolved": "4%"}, "mean coordination number": {"bar": "missed, with an error in a change of 13% (15% among films), against a bar of 10% and 69% for predicting no change", "least_change_taken_as_resolved": "17%"}}}, "atoms_in_the_cell": {"Ga": 28, "O": 64, "Si": 11}, "density_g_per_cm3": 4.241, "youngs_modulus_gpa": 103.025, "mean_coordination": 4.385, "mean_bond_length_angstrom": 1.831, "formation_energy_ev_per_atom": -2.268, "bulk_modulus_gpa": 81.365, "shear_modulus_gpa": 39.964, "failures": [], "structure_from_the_learned_potential": {"cubic_cell_side_angstrom": 10.951, "positions_angstrom": {"Ga": [[9.759, 7.938, 2.844], [2.918, 1.598, 8.1], [6.276, 1.564, 6.287], [1.988, 0.431, 0.092], [3.456, 8.052, 8.977], [1.276, 0.776, 5.595], [2.615, 1.283, 2.729], [1.523, 5.082, 1.509], [0.919, 7.204, 7.697], [1.492, 4.003, 6.966], [3.744, 2.68, 5.015], [4.794, 0.739, 0.104], [0.802, 3.402, 3.938], [7.034, 3.617, 0.946], [4.167, 3.407, 0.9], [2.684, 4.71, 9.435], [7.401, 9.969, 6.006], [4.311, 10.362, 4.698], [9.402, 0.934, 4.524], [7.854, 6.016, 3.387], [6.577, 9.279, 2.94], [0.21, 6.332, 4.889], [5.235, 5.888, 8.086], [5.599, 2.886, 8.95], [0.62, 10.039, 8.326], [4.711, 6.368, 0.436], [9.726, 4.469, 1.277], [10.135, 7.236, 10.885]], "O": [[7.596, 2.084, 1.744], [6.795, 3.177, 5.651], [5.464, 4.757, 1.085], [7.135, 8.92, 9.16], [3.769, 6.995, 4.383], [7.935, 0.771, 5.621], [2.603, 3.002, 3.506], [1.719, 8.528, 8.846], [10.803, 8.276, 4.389], [9.101, 0.232, 2.903], [9.059, 0.393, 0.241], [1.713, 5.521, 8.061], [2.537, 0.277, 4.282], [3.272, 5.883, 1.859], [0.179, 8.817, 6.979], [9.556, 4.452, 8.339], [0.252, 3.817, 2.236], [9.692, 6.145, 3.625], [1.705, 0.308, 7.388], [4.394, 4.281, 5.447], [7.838, 7.884, 2.947], [4.004, 7.109, 7.311], [8.709, 8.795, 5.859], [10.927, 1.982, 4.711], [8.049, 6.686, 8.239], [9.708, 10.394, 8.616], [3.47, 10.161, 0.566], [1.287, 1.0, 1.607], [3.269, 1.197, 9.942], [5.02, 8.012, 1.206], [8.61, 3.822, 10.746], [0.565, 0.076, 10.013], [0.729, 4.544, 5.377], [6.328, 5.496, 6.782], [1.942, 3.133, 8.555], [10.526, 8.343, 1.286], [10.476, 6.911, 9.071], [6.126, 0.273, 9.942], [2.546, 4.028, 0.251], [2.614, 8.334, 2.373], [5.556, 2.626, 10.779], [6.16, 9.584, 4.728], [8.1, 4.814, 1.992], [6.425, 5.403, 4.19], [0.012, 5.617, 0.497], [3.35, 6.543, 10.088], [4.539, 9.443, 8.908], [5.928, 6.636, 9.696], [6.952, 10.456, 1.62], [1.369, 6.15, 3.307], [6.374, 10.677, 7.36], [4.88, 1.186, 5.044], [1.78, 7.083, 5.962], [4.648, 9.88, 2.884], [8.299, 7.115, 10.841], [4.782, 1.897, 7.651], [2.308, 2.41, 6.165], [10.593, 10.681, 5.399], [4.488, 4.409, 8.887], [4.141, 1.697, 1.672], [7.363, 2.954, 8.564], [9.798, 2.019, 9.261], [10.27, 6.354, 6.65], [3.517, 9.186, 5.84]], "Si": [[2.807, 6.874, 3.081], [3.316, 7.606, 5.847], [8.799, 3.282, 9.192], [7.396, 7.387, 9.554], [9.497, 6.049, 8.03], [6.02, 10.052, 8.855], [8.171, 0.582, 1.611], [3.89, 9.075, 1.703], [9.888, 0.486, 9.825], [10.259, 9.117, 5.678], [6.007, 4.572, 5.505]]}}, "structure_relaxed_by_dft": {"cubic_cell_side_angstrom": 10.875, "positions_angstrom": {"Ga": [[9.753, 8.056, 2.754], [2.91, 1.618, 7.913], [6.212, 1.783, 6.045], [2.217, 0.636, 10.832], [3.422, 7.82, 8.881], [1.233, 0.761, 5.528], [2.556, 1.251, 2.713], [1.513, 4.998, 1.467], [0.886, 7.11, 7.627], [1.36, 3.961, 6.893], [3.697, 2.777, 4.88], [5.229, 0.594, 0.616], [0.704, 3.409, 3.849], [7.005, 3.624, 1.016], [4.16, 3.293, 0.884], [2.624, 4.5, 9.358], [7.341, 9.894, 6.077], [4.279, 10.311, 4.692], [9.241, 0.942, 4.551], [7.777, 6.174, 3.301], [6.571, 9.388, 2.942], [0.176, 6.331, 4.811], [5.183, 5.541, 8.131], [5.516, 2.28, 9.066], [0.676, 9.94, 8.292], [4.661, 6.245, 0.429], [9.609, 4.539, 1.191], [10.128, 7.237, 10.747]], "O": [[7.837, 2.213, 1.917], [6.798, 3.277, 5.184], [5.393, 4.681, 1.164], [6.998, 8.833, 9.613], [3.737, 6.969, 4.301], [7.829, 0.834, 5.747], [2.505, 3.023, 3.422], [1.697, 8.393, 8.822], [10.798, 8.331, 4.315], [8.848, 0.021, 3.002], [9.111, 0.431, 0.321], [1.693, 5.435, 7.985], [2.472, 0.197, 4.231], [3.224, 5.848, 1.808], [0.173, 8.748, 6.927], [9.289, 4.452, 8.204], [0.158, 3.803, 2.161], [9.615, 6.264, 3.518], [1.742, 0.255, 7.274], [4.387, 4.357, 5.353], [7.808, 8.031, 2.777], [4.036, 6.912, 7.242], [8.628, 8.727, 5.716], [10.803, 1.936, 4.569], [7.928, 6.84, 8.16], [9.688, 10.238, 8.698], [3.606, 10.236, 0.596], [1.336, 1.042, 1.461], [3.455, 1.423, 9.729], [4.956, 7.938, 1.1], [8.502, 3.806, 10.646], [0.71, 0.211, 9.882], [0.597, 4.51, 5.31], [6.366, 5.235, 6.86], [1.745, 3.02, 8.457], [10.483, 8.432, 1.164], [10.362, 6.833, 8.941], [5.961, 0.366, 9.78], [2.502, 3.864, 0.282], [2.565, 8.306, 2.287], [5.719, 2.486, 0.076], [6.157, 9.703, 4.701], [8.007, 4.888, 1.996], [6.376, 5.787, 4.289], [0.059, 5.625, 0.445], [3.319, 6.31, 9.975], [4.449, 9.233, 9.073], [5.911, 6.391, 9.696], [6.757, 10.695, 1.547], [1.335, 6.109, 3.26], [6.272, 10.236, 7.438], [4.815, 1.269, 4.837], [1.774, 7.01, 5.907], [4.649, 9.757, 2.861], [8.317, 6.853, 10.798], [4.819, 1.811, 7.406], [2.284, 2.425, 6.063], [10.432, 10.665, 5.473], [4.435, 4.057, 8.947], [4.179, 1.674, 1.835], [7.22, 2.786, 8.513], [9.715, 2.015, 9.171], [10.103, 6.338, 6.526], [3.573, 9.083, 5.855]], "Si": [[2.76, 6.849, 3.017], [3.333, 7.5, 5.81], [8.644, 3.234, 9.091], [7.318, 7.259, 9.617], [9.309, 6.055, 7.904], [5.918, 9.843, 8.944], [8.209, 0.682, 1.644], [3.871, 9.01, 1.639], [9.93, 0.518, 9.795], [10.18, 9.07, 5.632], [6.004, 4.673, 5.394]]}}, "run_times": ["melt and quench on the learned potential PET-MAD-S 1.6 (with VASP's single points, to correct its pressure), 6 runs (100 to 103 atoms): 1,513 to 4,784 s each on 16 vCPUs (AMD EPYC, Intel Xeon).", "r²SCAN+rVV10 relaxation in VASP, 6 runs (100 to 103 atoms): 600 to 2,031 s each on 16 vCPUs (AMD EPYC, Intel Xeon).", "r²SCAN response to a field in VASP, 4 runs (100 to 103 atoms): 1,131 to 2,425 s each on 16 vCPUs (AMD EPYC, Intel Xeon).", "r²SCAN+rVV10 force constants in VASP, 4 runs (100 to 103 atoms): 1,559 to 1,926 s each on 16 vCPUs (AMD EPYC).", "r²SCAN+rVV10 elastic constants in VASP, 6 runs (100 to 103 atoms): 1,923 to 2,695 s each on 16 vCPUs (AMD EPYC, Intel Xeon).", "HSE06 levels in VASP, 4 runs (100 to 103 atoms): 156 to 285 s each on 16 vCPUs (AMD EPYC, Intel Xeon).", "r²SCAN optical spectrum in VASP, 4 runs (100 to 103 atoms): 1,506 to 1,807 s each on 16 vCPUs (AMD EPYC).", "r²SCAN response to a field in VASP (again, by damped steps, as the Born charges had missed their sum rule) (100 atoms): 1,907 s on 16 vCPUs (Intel Xeon)."]}